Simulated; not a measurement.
{"formula": "Ba2BiTaO6", "space_group": "C2/m", "property": "point defect", "of": {"defect": "La on Ba's site"}, "method": {"name": "HSE06 supercell at one k-point, with the atoms held where r²SCAN left them after a search in PBEsol, and corrected for its size", "program": "VASP 6.6.1, with our DFT code for the band gap and the permittivities, and pydefect 0.10.1 for the correction", "known_error": "Twenty donors' levels were 0.13 eV from measured ones on average, but the eight deeper than 0.1 eV were 0.3 off and the worst 1.2."}, "notes": ["Charges from +1 to −1 were calculated, in a supercell of 60 atoms whose images lie 10.5 Å apart. There, at one mean-value k-point, away from Γ, VASP relaxed twelve defect structures with PBEsol, and then, with r²SCAN, the best at each charge that the defect held. A relaxation stops, often at its first step in the second functional, once it is predicted to gain under 4 meV more in the first or 8 meV in the second, and that gain is counted. One that runs out of steps may have up to 50 meV left. The size correction (after Kumagai and Oba) uses a static permittivity of 86 to 122 by axis.", "This La has its usual valence at a charge of +1, so at −1 the last electrons may be trapped on the host's atoms beside it. Only the nearest neighbours are listed, so longer bonds may be left out.", "In such a compound of Bi and Ta, HSE06's gap may be too wide as well as too narrow, and the levels' depths err with it.", "The remaining notes are on the crystal's structure and ground state.", "With spin–orbit coupling a gap in r²SCAN is usually too narrow, so it needn't be nearer the real one than the gap without."], "caution": "Some of these results are doubtful; see the notes after them.", "structure": {"cell": {"a": 10.462, "b": 6.046, "c": 6.11, "beta": 125.29}, "sites": [["Ba", "4i", 0.2488, 0, 0.7442], ["Bi", "2a", 0, 0, 0], ["Ta", "2d", 0, 0.5, 0.5], ["O", "4i", 0.2712, 0, 0.2073], ["O", "8j", 0.0347, 0.2678, 0.3073]], "relaxed_in": "r²SCAN", "starting_structure": "a calculated one from the Materials Project"}, "values": {"host_band_gap_eV": 3.53, "stable_charges": [1, -1], "transition_levels": [{"charges": "+1/-1", "above_valence_band_eV": 3.01, "below_conduction_band_eV": 0.52}]}, "ground_state": {"method": "r²SCAN", "program": "our DFT code", "energy_above_hull_meV_per_atom": 10, "magnetic_order": "none"}, "notes_on_the_results": {"notes": ["The perfect crystal gains by a distortion that a defect or a carrier set off in another calculation, so it is probably unstable at 0 K, and these numbers are for the undistorted form.", "VASP then ran HSE06 on four of the defect's structures and on the perfect cell, with the atoms held. Those are the states that were stable in r²SCAN or might become so, with any other spin that lay lowest in PBEsol but that neither of the two could hold, and the hybrid hasn't tested any other charge. The valence-band top is the perfect cell's highest level, moved by r²SCAN's step from its k-point to the true top, and the gap of 3.5 eV is HSE06's by our DFT code. These values leave out spin–orbit coupling, which narrows the ground state's gap by 0.59 eV.", "As the Fermi level rises through the gap, the defect's charge goes from +1 to −1. (+1/−1) lies 3.01 eV above the valence-band top and 0.52 eV below the conduction-band bottom. It takes more than one electron at once (negative U), and there the charge 0 lies 0.19 eV higher.", "Counting from the valence-band top, the study from r²SCAN's energies, in the same gap, has (+1/0) at 2.93 eV; (0/−1) unsettled at 3.21 eV. That study's energy at a charge of 0 isn't plain r²SCAN's, whose self-interaction tends to spread a carrier. The trapped electron's energy is taken from its orbital, as calculated in the same structure without that carrier. Not all of that study's levels are settled.", "At a charge of +1, it has 9 O at 2.46 to 3.42 Å, where Ba had 9 O at 2.70 to 3.23 Å (of which 1 O is now 3.42 Å away). At a charge of −1, it has 8 O at 2.34 to 3.35 Å, where Ba had 9 O at 2.70 to 3.23 Å (of which 2 O are now 3.73 to 3.85 Å away), and lies 0.3 Å off the site, and one O atom has moved 1.0 Å towards the defect's site.", "With self-interaction taken out, the study in r²SCAN traps an electron 0.61 eV from the conduction-band bottom, at a charge of 0. Methods can differ by half an eV or more on such a carrier, even on one structure.", "At a charge of −1 at least one starting structure didn't settle, or rearranged the whole cell, and is left out. Where La has a partly filled d or f shell, its levels are less sure, since its structures and spins come from semilocal functionals, and a hybrid too can misplace such a shell.", "The remaining notes are on the crystal's structure and ground state.", "Without spin–orbit coupling, a wide gap in r²SCAN of an oxide of Bi is typically within about 10% of the measured edge of absorption."]}, "run_times": {"this_property": ["Our DFT code, r²SCAN single point (10 atoms, 4×4×4 k-mesh): 7 s on 4 vCPUs (AMD EPYC).", "Our DFT code, HSE06 single point with band energies (10 atoms, 4×4×4 k-mesh, bands at 1 k-point): 62 s on 16 vCPUs (AMD EPYC).", "Our DFT code, r²SCAN single point with band energies (10 atoms, 5×5×5 k-mesh, bands at 4 k-points): 13 s on 4 vCPUs (AMD EPYC).", "Our DFT code, r²SCAN DFPT Γ-point phonons, permittivity and Born charges with their ground state (10 atoms, 105 k-points, further k-points of its own for the field's response): 30 s on 16 vCPUs (AMD EPYC).", "Our DFT code, r²SCAN DFPT Γ-point phonons with their ground state (10 atoms, 7×7×7 k-mesh): 33 s on 16 vCPUs (AMD EPYC).", "pydefect, finite-size charge corrections, 19 runs: 2 s each on 4 vCPUs, summing to 38 s.", "Its runs, timed or not, include those on the perfect crystal, and the semilocal search for the defect's structures."]}}